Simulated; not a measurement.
{"material": "amorphous Si₄₅La₂₈Al₂₇ oxide", "family": "silicate glasses and oxynitrides", "design": {"base": "Si", "second": "La", "second_percent": 28, "third": "Al", "third_percent": 27, "fourth": null, "fourth_percent": 0, "nitrogen": 0}, "nominal_atomic_percent": {"Al": 9.91, "La": 10.28, "O": 63.3, "Si": 16.51}, "method": "One cell of this glass, which learned potentials quenched from the melt and DFT then relaxed. One cell's values scatter about the glass's. Springs kept the hot anions from pairing. So fast a quench leaves more disorder than a real glass has, and the composition may really crystallise or unmix. VASP then calculated the cells in r²SCAN+rVV10 at one k-point, without spin. A cell counts as relaxed if no force is over 0.15 eV/Å. A learned potential proposes how the ions follow a strain or a field, and directions in which it slides are pinned. That can leave one cell's modulus a fifth too high. The moduli are Voigt's averages, an upper bound. Neighbours are counted within 1.32 times the cation's usual distance to its three nearest anions, and their means are over the cations. The mean bond length averages each kind of bond's median. The formation energy is from the elements' crystals and molecules, whose runs had their own cutoff and k-meshes, with no correction. The electrons' responses are plain r²SCAN's. The spectrum is of independent electrons on a finer mesh, with the empty bands raised by HSE06's shift. Tauc's line is fitted where α is 30,000 to 200,000 per cm, and no gap is given where it ends well below the cells' lowest transitions. The index is at 633 nm, from ε∞ in a finite field, with that spectrum's dispersion.", "check_against_measurements": {"summary": "Against measurements on dense films and bulk glasses of oxides and oxynitrides, this method's mean error, and its root-mean-square error in a change, were: density 1% low and 5% (45 cases); Young's modulus 18% low and 21% (29 cases); index 1% high and 3% (34 cases); dielectric constant κ 3% low and 37% (76 cases); Tauc gap 13% low and 23% (31 cases, and 1 with no value). Over amorphous materials of all sorts, they were 1% high and 2% for 50 bond lengths, and 1% high and 13% for 53 coordination numbers. No formation energy or thermal conductivity was compared.", "properties": {"density": {"bar": "met", "least_change_taken_as_resolved": "12%"}, "Young's modulus": {"bar": "missed, with an error in a change of 21% (23% among films), against a bar of 11% and 64% for predicting no change", "least_change_taken_as_resolved": "26%"}, "refractive index": {"bar": "missed, with an error in a change of 4.1% among films, against a bar of 3.5% and 19% for predicting no change", "least_change_taken_as_resolved": "7%"}, "dielectric constant κ": {"bar": "missed, with an error in a change of 37% (45% among films), against a bar of 15% and 90% for predicting no change", "least_change_taken_as_resolved": "45%"}, "Tauc gap": {"bar": "missed, with an error in a change of 23%, against a bar of 9% and 39% for predicting no change", "least_change_taken_as_resolved": "26%"}, "mean bond length": {"bar": "missed, with an error in a change of 2.7% among films, against a bar of 2% and 22% for predicting no change", "least_change_taken_as_resolved": "4%"}, "mean coordination number": {"bar": "missed, with an error in a change of 13% (15% among films), against a bar of 10% and 69% for predicting no change", "least_change_taken_as_resolved": "17%"}}}, "atoms_in_the_cell": {"Al": 9, "La": 11, "O": 64, "Si": 17}, "density_g_per_cm3": 3.993, "youngs_modulus_gpa": 90.908, "mean_coordination": 5.189, "mean_bond_length_angstrom": 2.043, "formation_energy_ev_per_atom": -3.316, "static_dielectric_constant": 10.715, "refractive_index": 1.728, "tauc_gap_ev": 6.535, "bulk_modulus_gpa": 73.758, "shear_modulus_gpa": 35.111, "electronic_dielectric_constant": 2.94, "hse06_gap_between_levels_at_gamma_ev": 5.5, "failures": [], "structure_from_the_learned_potential": {"cubic_cell_side_angstrom": 11.098, "positions_angstrom": {"Al": [[1.556, 9.571, 7.024], [1.787, 4.814, 7.983], [5.946, 6.774, 10.693], [5.826, 7.265, 6.695], [6.477, 0.891, 3.3], [7.831, 3.837, 5.594], [4.609, 4.574, 6.037], [8.569, 4.535, 10.739], [8.447, 7.723, 9.711]], "La": [[6.73, 2.302, 8.465], [0.334, 1.893, 6.929], [4.429, 0.189, 0.167], [2.419, 7.597, 10.222], [1.64, 9.259, 3.095], [9.818, 0.484, 2.94], [4.307, 10.992, 6.334], [1.852, 5.31, 2.814], [0.062, 2.078, 0.022], [10.75, 6.169, 5.596], [9.762, 7.055, 1.968]], "O": [[5.394, 8.841, 7.287], [4.557, 8.545, 3.195], [1.896, 2.92, 8.679], [6.625, 6.295, 7.869], [6.591, 7.293, 5.188], [3.599, 4.237, 7.558], [4.246, 3.016, 10.116], [4.83, 5.439, 10.805], [1.936, 0.148, 6.779], [7.987, 4.366, 8.95], [8.986, 6.961, 4.134], [10.139, 2.624, 2.175], [10.347, 4.545, 10.326], [4.305, 3.678, 1.709], [8.825, 4.793, 1.484], [7.125, 8.793, 9.384], [1.694, 5.365, 9.677], [8.682, 2.645, 10.799], [10.634, 4.908, 3.402], [6.5, 3.545, 0.323], [9.515, 0.099, 6.427], [4.108, 4.309, 4.354], [8.629, 5.156, 6.456], [10.798, 9.976, 4.481], [3.496, 9.184, 0.862], [7.886, 0.807, 4.444], [7.705, 6.35, 10.658], [2.624, 2.581, 3.215], [2.304, 0.602, 10.45], [9.794, 0.155, 0.463], [9.15, 6.808, 8.39], [10.537, 9.329, 1.926], [5.856, 10.678, 2.138], [2.057, 6.119, 5.099], [3.193, 6.833, 1.655], [0.715, 9.643, 10.775], [2.693, 8.611, 6.017], [6.54, 1.128, 10.582], [5.756, 7.671, 1.08], [0.567, 1.68, 4.616], [2.806, 0.086, 4.191], [0.153, 0.521, 9.018], [1.101, 0.558, 2.302], [8.507, 2.412, 6.49], [0.609, 7.295, 3.328], [4.352, 6.385, 6.238], [8.595, 8.951, 5.716], [5.24, 2.027, 3.657], [4.407, 1.801, 7.873], [9.468, 8.545, 10.839], [0.591, 6.527, 0.552], [8.348, 3.734, 3.951], [2.02, 9.506, 8.733], [6.818, 0.54, 6.948], [6.179, 3.85, 6.24], [7.348, 8.856, 3.304], [0.517, 4.353, 6.876], [5.73, 10.525, 4.569], [2.085, 6.628, 7.626], [7.502, 1.594, 1.986], [4.893, 10.386, 9.256], [1.281, 3.992, 0.792], [11.03, 8.929, 6.826], [4.822, 7.726, 9.616]], "Si": [[1.784, 1.221, 3.645], [4.92, 3.959, 0.225], [1.325, 10.712, 9.639], [9.446, 3.961, 2.774], [3.502, 2.9, 8.605], [10.018, 9.724, 5.849], [7.372, 2.091, 0.475], [8.098, 0.877, 6.047], [2.795, 6.983, 6.212], [10.334, 9.751, 0.376], [8.106, 5.642, 7.929], [5.846, 9.542, 3.307], [7.876, 7.993, 4.605], [4.302, 7.987, 1.659], [0.647, 5.097, 10.892], [5.604, 9.001, 8.909], [4.166, 3.112, 3.267]]}}, "structure_relaxed_by_dft": {"cubic_cell_side_angstrom": 11.081, "positions_angstrom": {"Al": [[1.545, 9.559, 6.994], [1.78, 4.818, 7.972], [5.949, 6.767, 10.689], [5.822, 7.25, 6.673], [6.467, 0.89, 3.318], [7.817, 3.813, 5.587], [4.608, 4.574, 6.032], [8.562, 4.531, 10.722], [8.448, 7.716, 9.682]], "La": [[6.713, 2.289, 8.479], [0.309, 1.907, 6.912], [4.431, 0.176, 0.157], [2.424, 7.586, 10.175], [1.638, 9.239, 3.084], [9.79, 0.479, 2.929], [4.29, 10.949, 6.355], [1.857, 5.289, 2.83], [0.091, 2.07, 0.033], [10.722, 6.183, 5.582], [9.756, 7.038, 1.951]], "O": [[5.39, 8.825, 7.261], [4.543, 8.538, 3.207], [1.876, 2.93, 8.675], [6.628, 6.288, 7.846], [6.543, 7.27, 5.142], [3.583, 4.235, 7.539], [4.246, 3.022, 10.084], [4.829, 5.439, 10.788], [1.91, 0.158, 6.751], [7.988, 4.347, 8.931], [8.943, 6.918, 4.093], [10.117, 2.617, 2.156], [10.336, 4.556, 10.334], [4.265, 3.663, 1.7], [8.79, 4.79, 1.483], [7.148, 8.807, 9.336], [1.693, 5.369, 9.663], [8.67, 2.648, 10.784], [10.613, 4.898, 3.386], [6.48, 3.525, 0.348], [9.485, 0.061, 6.447], [4.105, 4.327, 4.348], [8.617, 5.14, 6.432], [10.743, 9.938, 4.466], [3.488, 9.158, 0.863], [7.881, 0.798, 4.455], [7.701, 6.34, 10.629], [2.611, 2.591, 3.257], [2.308, 0.613, 10.418], [9.772, 0.156, 0.443], [9.16, 6.785, 8.374], [10.538, 9.316, 1.915], [5.836, 10.671, 2.132], [2.051, 6.103, 5.109], [3.196, 6.805, 1.687], [0.723, 9.63, 10.735], [2.697, 8.607, 5.997], [6.533, 1.122, 10.579], [5.756, 7.655, 1.097], [0.53, 1.667, 4.605], [2.782, 0.079, 4.173], [0.15, 0.527, 8.987], [1.088, 0.583, 2.275], [8.51, 2.397, 6.495], [0.6, 7.282, 3.353], [4.344, 6.377, 6.241], [8.575, 8.87, 5.726], [5.24, 2.042, 3.649], [4.379, 1.801, 7.836], [9.454, 8.527, 10.825], [0.618, 6.529, 0.568], [8.331, 3.704, 3.945], [2.034, 9.504, 8.696], [6.803, 0.53, 6.961], [6.169, 3.83, 6.239], [7.346, 8.872, 3.301], [0.511, 4.361, 6.859], [5.719, 10.536, 4.56], [2.092, 6.636, 7.631], [7.501, 1.578, 2.0], [4.895, 10.389, 9.214], [1.301, 3.986, 0.799], [11.013, 8.885, 6.809], [4.843, 7.737, 9.612]], "Si": [[1.76, 1.224, 3.638], [4.905, 3.955, 0.227], [1.332, 10.705, 9.602], [9.422, 3.95, 2.765], [3.483, 2.895, 8.587], [9.982, 9.68, 5.845], [7.372, 2.083, 0.49], [8.087, 0.862, 6.059], [2.797, 6.979, 6.208], [10.325, 9.736, 0.362], [8.108, 5.626, 7.909], [5.831, 9.538, 3.306], [7.846, 7.958, 4.578], [4.298, 7.964, 1.672], [0.663, 5.097, 10.89], [5.618, 9.004, 8.881], [4.158, 3.12, 3.269]]}}, "run_times": ["melt and quench on the learned potential PET-MAD-S 1.6 (with VASP's single points, to correct its pressure), 6 runs (98 to 101 atoms): 6,202 to 7,200 s each on 4 vCPUs (AMD EPYC).", "r²SCAN+rVV10 relaxation in VASP, 6 runs (98 to 101 atoms): 525 to 1,552 s each on 16 vCPUs (AMD EPYC, Intel Xeon).", "r²SCAN response to a field in VASP, 4 runs (98 to 101 atoms): 1,624 to 2,816 s each on 16 vCPUs (AMD EPYC).", "r²SCAN+rVV10 force constants in VASP, 4 runs (98 to 101 atoms): 657 to 1,171 s each on 16 vCPUs (AMD EPYC, Intel Xeon).", "r²SCAN+rVV10 elastic constants in VASP, 6 runs (98 to 101 atoms): 1,009 to 3,169 s each on 16 vCPUs (AMD EPYC).", "HSE06 levels in VASP, 4 runs (98 to 101 atoms): 233 to 330 s each on 16 vCPUs (AMD EPYC).", "r²SCAN optical spectrum in VASP, 4 runs (98 to 101 atoms): 584 to 1,912 s each on 16 vCPUs (AMD EPYC)."]}